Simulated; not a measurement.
{"formula": "La2ZnMnO6", "space_group": "C2/m", "property": "band gap and magnetic moments under pressure", "method": {"name": "r²SCAN+U (U = 1.7 eV on Mn), from cells of slightly less and more volume with the shape and atoms relaxed, at 0 K", "program": "dft", "known_error": "In our tests of r²SCAN on nine mostly stiff crystals without moments, the gap's dE/d ln V was on average 1.0 eV from the measured one and its dE/dP 7 meV per GPa, though a soft crystal's error per GPa can be many times that, and those tests say nothing of a magnet's slopes."}, "notes": ["The remaining notes are on the crystal's structure and ground state.", "In our tests on oxides, the gap in r²SCAN with a U missed measured ones by 0.5 eV on average, and was about as often too wide as too narrow.", "r²SCAN+U can choose the wrong magnetic order, or give one to a crystal that really has none."], "structure": {"cell": {"a": 9.515, "b": 5.475, "c": 5.561, "beta": 125.34}, "sites": [["La", "4i", 0.2497, 0, 0.7436], ["Zn", "2a", 0, 0, 0], ["Mn", "2d", 0, 0.5, 0.5], ["O", "4i", 0.2608, 0, 0.185], ["O", "8j", 0.0417, 0.2579, 0.3035]], "relaxed_in": "r²SCAN+U (U = 1.7 eV on Mn)", "starting_structure": "a calculated one from the Alexandria database"}, "values": {"gap_slope_with_pressure_meV_per_GPa": 19.8, "gap_slope_with_log_volume_eV": -3.39, "least_direct_gap_slope_with_log_volume_eV": -2.96, "log_moment_slope_with_log_volume": 0.4, "hydrostatic_bulk_modulus_GPa": 171}, "ground_state": {"method": "r²SCAN+U", "program": "dft", "energy_above_hull_meV_per_atom": 0, "band_gap_eV": 2.35, "magnetic_order": "antiferromagnetic"}, "notes_on_the_results": {"notes": ["With 2% less and more volume (steps of 0.02 in ln V), and the shape and atoms relaxed, in the same magnetic order, the pressure changes by +3.59 and −3.26 GPa, which is a bulk modulus of 171 GPa. Each 1% of volume changes a by 0.34%, b by 0.33% and c by 0.26%, and the angles too.", "The r²SCAN+U gap changes by +67 meV when squeezed and by −68 meV when stretched, so dE/d ln V is −3.39 eV and dE/dP is 19.8 meV per GPa.", "The least direct gap changes by +59 meV when squeezed and by −60 meV when stretched, so its dE/d ln V is −2.96 eV and its dE/dP is 17.3 meV per GPa.", "The integral of the spin density's size, which is 0.35 μB per atom, changes by −0.77% when squeezed and by +0.83% when stretched, so d ln m/d ln V is 0.40."]}, "run_times": {"this_property": ["r²SCAN+U relaxation in a fixed cell, 11 runs (20 atoms, 196 k-points, spin-polarised): from 38 s (2 steps) to 58 s (4 steps) on 16 vCPUs (AMD EPYC), summing to 8.9 min.", "r²SCAN+U single point with band energies, 3 runs (20 atoms, 196 k-points, bands at 54 k-points, spin-polarised): 32 to 33 s each on 16 vCPUs (AMD EPYC), summing to 97 s.", "Together these used 2.8 vCPU-hours."]}}